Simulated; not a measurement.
{"formula": "PuHCl4", "space_group": "P-1", "property": "relaxed structure and formation energy", "method": {"name": "r²SCAN+rVV10", "program": "dft", "known_error": "On compounds of Pa to Cm in our tests, with or without rVV10, it missed over 50 measured formation enthalpies by 0.07 to 0.08 eV per atom and 147 volumes by 2.2% on average."}, "notes": ["A learned potential took the relaxation's first steps, and DFT finished it. No distortion of lower symmetry was looked for, except any that an order of spins or orbitals brings, so the crystal may be unstable against one.", "The values with spin–orbit coupling rest on a further run, with no atom moved and the spins started along c. All the others leave it out. With Pa to Cm we haven't tested the coupling's effect on the formation energy against measurement, and it can differ much between functionals and between programs.", "The hull is built from a list of measured and predicted phases of these elements, in the same method. Most of those were relaxed by a learned potential and then loosely by DFT, which in a few left the potential's cell as it was.", "In our tests the cohesive energies of Th to Cm missed by up to 1 eV per atom.", "The density takes Pu's mass number as 244.", "A label such as Cl1 counts that element's sites, in the structure's order.", "The formation energy is relative to distorted δ-Pu (not its usual form, antiferromagnetic in r²SCAN+rVV10, unlike the real metal), H₂ molecules and Cl₂ molecules.", "Our list of phases has no other structure of this formula, so none was compared.", "A partly filled 5f shell has several states in r²SCAN, and a calculation can end in one that is up to 0.1 eV per atom above the lowest, with another gap and another ranking of the magnetic orders. An order of the 5f electrons can distort a crystal far more here than it really does: in our tests it strained a cubic one by 3.5%.", "The moments on plutonium are the spins alone, without the orbital moment, which opposes the spin and is usually as large or larger. The real moments on plutonium, and their order, may be quite different, or they may vanish. With five 5f electrons plutonium's real moment is about 1 μB at most, and with six it is zero, so a larger spin here doesn't mean a larger real moment.", "Plutonium has no stable isotope, so this crystal is radioactive.", "With spin–orbit coupling a gap in r²SCAN+rVV10 is usually too narrow, so it needn't be nearer the real one than the gap without.", "r²SCAN+rVV10 can choose the wrong magnetic order, or give one to a crystal that really has none."], "caution": "Some of these results are doubtful; see the notes after them.", "values": {"formation_energy_eV_per_atom": -1.834, "energy_above_hull_meV_per_atom": 53, "cohesive_energy_eV_per_atom": 3.72, "band_gap_eV": 0.92, "gap_is_direct": false, "least_direct_gap_eV": 0.95, "density_g_per_cm3": 4.48, "volume_Å3_per_atom": 23.87, "magnetic_order": "ferromagnetic", "kind_of_order_is_decided_in_this_method": false, "net_moment_μB_per_formula_unit": 5.0, "formation_energy_with_spin_orbit_eV_per_atom": -1.817, "band_gap_with_spin_orbit_eV": 0.79, "dimensions_of_bonding": 2, "is_polar": false, "nearest_neighbours_Å": {"H–Cl": 1.32, "Pu–Cl": 2.69}, "neighbours": {"Pu": "7 Cl at 2.69 to 2.99 Å", "H": "1 Cl at 1.32 Å, facing 1 Cl at 2.14 Å (Cl–H···Cl 162°)", "Cl1": "2 Pu at 2.73 and 2.76 Å (103° apart)", "Cl2": "1 H at 1.32 Å and 1 Pu at 2.99 Å", "Cl3": "1 H at 2.14 Å (bonded to another atom) and 2 Pu at 2.79 and 2.86 Å (Pu–Cl–Pu 108°)", "Cl4": "2 Pu at 2.69 and 2.79 Å (105° apart)"}, "lowest_mixture_of_other_formulas": [{"formula": "PuCl3", "space_group": "P6_3/m", "share_of_atoms": 0.667, "formation_energy_eV_per_atom": -2.514, "structure_is_from": "the Materials Project"}, {"formula": "HCl", "space_group": "Cmc2_1", "share_of_atoms": 0.333, "formation_energy_eV_per_atom": -0.632, "structure_is_from": "the Materials Project"}], "energy_above_that_mixture_meV_per_atom": 53}, "structure": {"cell": {"a": 6.227, "b": 7.086, "c": 7.165, "alpha": 108.33, "beta": 102.09, "gamma": 97.78}, "sites": [["Pu", "2i", 0.0223, 0.3091, 0.1855], ["H", "2i", 0.4517, 0.2052, 0.4743], ["Cl", "2i", 0.2404, 0.077, 0.9393], ["Cl", "2i", 0.2497, 0.1007, 0.4495], ["Cl", "2i", 0.2723, 0.6125, 0.5688], ["Cl", "2i", 0.2756, 0.6055, 0.0914]], "relaxed_in": "r²SCAN+rVV10", "before_relaxation": {"source": "a calculated one from the Alexandria database", "space_group": "C2/c", "cell": {"a": 6.26, "b": 18.435, "c": 7.194, "beta": 94.47}, "sites": [["Pu", "4e", 0, 0.0551, 0.25], ["H", "4e", 0, 0.6543, 0.25], ["Cl", "8f", 0.2223, 0.3417, 0.8637], ["Cl", "8f", 0.2296, 0.0486, 0.5841]]}}, "notes_on_the_results": {"notes": ["The crystal's relaxation began in space group C2/c with 12 atoms in the primitive cell, and didn't keep that symmetry.", "Through its 7 Cl, Pu shares edges with 3 Pu.", "The strongest bonds, judged by their lengths, form layers, and the shortest contact between those is H–Cl at 2.14 Å. Between atoms other than H it is Cl–Cl at 3.42 Å.", "The magnetic order is undecided, since the lowest states are too close to rank with confidence.", "The gap depends on the order: in r²SCAN+rVV10 and on the same k-points, another state, with opposed spins and no net moment, has a gap that is 0.06 eV wider.", "The band gap is indirect, from the zone-boundary point k = (0.5, −0.5, 0) to the zone-boundary point k = (0.5, 0, 0). Both edges of the gap belong to the majority spin. The least direct gap within one spin lies at the zone-boundary point k = (0.5, 0, 0). r²SCAN puts the filled 5f levels of plutonium too high and the empty ones too low, so the real gap may be much wider than r²SCAN's, as it was by 1.5 to 2 eV in our tests of three dioxides. Here k is in the reciprocal axes of the conventional cell."]}, "run_times": {"relaxation_and_ground_state": ["The learned potential PET-OMat, first guess at the structure, which DFT may not use (12 atoms): 17 s on 4 vCPUs (Intel Xeon).", "r²SCAN+rVV10 single point (12 atoms, 24 k-points, spin-polarised): 3.0 min on 4 vCPUs (Intel Xeon).", "r²SCAN+rVV10 single point, 28 runs (spin-polarised): from 24 s (12 atoms, 48 k-points, light settings) to 4.2 min (24 atoms, 24 k-points, light settings) on 16 vCPUs (Intel Xeon), summing to 33 min.", "r²SCAN+rVV10 relaxation, 15 runs (spin-polarised): from 2.0 min (12 atoms, 108 k-points, 2 steps) to 53 min (24 atoms, 36 k-points, 40 steps) on 16 vCPUs (Intel Xeon), summing to 3.4 h.", "r²SCAN+rVV10 relaxation (24 atoms, 18 k-points, spin-polarised, 41 steps): 39 min on 32 vCPUs (Intel Xeon).", "r²SCAN+rVV10 relaxation, unconverged, 2 runs (24 atoms, spin-polarised): 28 min (18 k-points, 30 steps) and 81 min (72 k-points, 41 steps) on 16 vCPUs (Intel Xeon).", "r²SCAN+rVV10 relaxation, with its SCF unconverged (24 atoms, 18 k-points, spin-polarised): 3.9 min on 16 vCPUs (Intel Xeon).", "r²SCAN+rVV10 single point with band energies, 3 runs (12 atoms, spin-polarised): from 59 s (48 k-points, bands at 19 k-points) to 3.3 min (150 k-points, bands at 246 k-points) on 16 vCPUs (Intel Xeon), summing to 6.5 min.", "r²SCAN+rVV10+SOC single point with band energies, 2 runs (12 atoms, 48 k-points): 4.1 min (bands at 19 k-points) and 17 min (with a search for the band edges over many further k-points) on 16 vCPUs.", "Together these used 122 vCPU-hours."]}}